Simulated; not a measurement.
{"formula": "Ca2Zn2As3", "space_group": "C2/m", "property": "elastic stiffness", "method": {"name": "r²SCAN, from the stresses under strains of about 1% with the atoms relaxed, at 0 K", "program": "dft", "known_error": "In our tests of r²SCAN on semiconductors and insulators without moments, the bulk modulus was typically 6% from the measured one (167 crystals), and the shear modulus 4%, mostly too high (57)."}, "notes": ["The constants are the independent ones, in Voigt's notation, with x along a and y in the plane of a and b.", "The first three moduli are a polycrystal's, as Hill's means of Reuss's and Voigt's bounds, and they give the sound speeds and the Debye temperature. The hydrostatic bulk modulus is a single crystal's, in the limit of zero pressure. The minimum conductivity is Cahill's estimate of what vibrations alone would carry in the same solid fully disordered, at high temperature, and isn't the crystal's.", "An elastically stable crystal can still have unstable vibrations."], "caution": "The crystal's structure or ground state is in some doubt; see the notes after the results.", "values": {"bulk_modulus_GPa": 60.0, "shear_modulus_GPa": 37.9, "young_modulus_GPa": 93.9, "poisson_ratio": 0.24, "elastically_stable": true, "elastic_constants_GPa": {"C11": 116, "C12": 24.5, "C13": 31.5, "C22": 129, "C23": 38.5, "C33": 109, "C44": 44.7, "C55": 39.9, "C66": 25.4, "C15": -5.7, "C25": 2.8, "C35": -9.8, "C46": -5.9}, "density_g_per_cm3": 4.76, "hydrostatic_bulk_modulus_GPa": 59.6, "bulk_modulus_bounds_GPa": [59.6, 60.4], "shear_modulus_bounds_GPa": [36.4, 39.3], "universal_anisotropy_index": 0.41, "bulk_over_shear_modulus": 1.58, "young_moduli_along_x_y_z_GPa": [105, 113, 90.5], "linear_compressibilities_along_x_y_z_per_TPa": [6.13, 4.78, 5.87], "longitudinal_sound_speed_km_per_s": 4.82, "transverse_sound_speed_km_per_s": 2.82, "mean_sound_speed_km_per_s": 3.13, "debye_temperature_K": 334, "minimum_lattice_thermal_conductivity_W_per_m_K": 0.75}, "structure": {"cell": {"a": 15.58, "b": 4.171, "c": 11.551, "beta": 125.96}, "sites": [["Ca", "4i", 0.1076, 0, 0.4535], ["Ca", "4i", 0.234, 0, 0.8345], ["Zn", "4i", 0.0888, 0, 0.1552], ["Zn", "4i", 0.4579, 0, 0.1871], ["As", "4i", 0.1176, 0, 0.9643], ["As", "4i", 0.3443, 0, 0.6934], ["As", "4i", 0.4187, 0, 0.3747]], "relaxed_in": "r²SCAN", "starting_structure": "a calculated one, made by putting other elements into a structure from the Materials Project or the Crystallography Open Database and relaxing it with the learned potential PET-OMat"}, "ground_state": {"method": "r²SCAN", "program": "dft", "energy_above_hull_meV_per_atom": 8, "magnetic_order": "none"}, "notes_on_the_results": {"notes": ["The remaining notes are on the crystal's structure and ground state.", "In r²SCAN, a gap as narrow as this crystal's is often half the real one, or less."]}, "run_times": {"this_property": ["r²SCAN relaxation in a fixed cell for the elastic constants, 9 runs (14 atoms, 180 k-points): from 24 s (4 steps) to 67 s (5 steps) on 16 vCPUs (AMD EPYC), summing to 6.1 min.", "r²SCAN single point for the elastic constants (14 atoms, 180 k-points): 12 s on 16 vCPUs (AMD EPYC).", "Together these used 1.7 vCPU-hours."]}}